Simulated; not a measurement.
{"formula": "Ti5Mn4Pt", "space_group": "P4/mmm", "property": "magnetic ground state among collinear orders", "method": {"name": "r²SCAN", "program": "dft", "known_error": "On metals of V to Ni other than oxides and halides in our tests, it told rightly whether a magnet has a net moment or is an antiferromagnet in 82 of 96, made strong magnets' net moments 14% too large on average, and gave moments to 13 of 22 that have no magnetic order. Its competing phases and elements may have used any of our builds. Put on one zero, their energies agreed within 0.13 meV per atom in nine of ten, but about one magnetic run in fifty ended in another state."}, "notes": ["The moments are spins alone, and a site's is that within a sphere whose radius is about 0.4 of its atom's shortest bond.", "A label such as Ti1 counts that element's sites, in the structure's order.", "The values with spin–orbit coupling rest on a further run, with no atom moved and the spins started along c. All the others leave it out.", "Plain r²SCAN's moments in the antiferromagnetic metals that we tested were about right where the measured ones are large, but 1 to 2 μB too high where those are about 2 μB or less. Plain r²SCAN also gives moments, small or large, to many metals that have no magnetic order."], "caution": "Some of these results are doubtful; see the notes after them.", "values": {"magnetic_order": "antiferromagnetic", "kind_of_order_is_decided_in_this_method": false, "net_moment_μB_per_formula_unit": 0.0, "site_moments_μB": {"Ti1": [0.87, -0.87], "Ti2": [0.55, -0.55], "Ti3": [0.15, -0.15], "Mn1": [2.22, -2.22], "Mn2": [0.36, -0.36]}, "with_spin_orbit": {"sizes_of_spin_moments_μB": {"Ti": {"from": 0.15, "to": 0.86}, "Mn": {"from": 0.36, "to": 2.23}}}, "without_it_on_the_same_k_points": {"sizes_of_spin_moments_μB": {"Ti": {"from": 0.15, "to": 0.87}, "Mn": {"from": 0.36, "to": 2.23}}}, "list_of_orders": [{"order": "the ground state's order (spins opposed in all of the Mn1–Ti1 pairs at 2.61 Å, none of the Mn1–Mn1 pairs at 2.99 Å, none at 3.03 Å and all at 12.18 Å)", "energy_meV_per_magnetic_atom": -2.1}, {"order": "spins opposed in all of the Mn1–Ti1 pairs at 2.61 Å, none of the Mn1–Mn1 pairs at 2.99 Å, none at 3.03 Å and none at 12.18 Å", "energy_meV_per_magnetic_atom": 0}, {"order": "spins opposed in all of the Mn1–Mn1 pairs at 2.99 Å, none at 3.03 Å and all at 12.18 Å (no moment on Ti)", "energy_meV_per_magnetic_atom": 100}]}, "structure": {"cell": {"a": 3.027, "c": 15.166}, "sites": [["Ti", "1a", 0, 0, 0], ["Ti", "2g", 0, 0, 0.202], ["Ti", "2g", 0, 0, 0.3891], ["Mn", "2h", 0.5, 0.5, 0.0986], ["Mn", "2h", 0.5, 0.5, 0.3002], ["Pt", "1d", 0.5, 0.5, 0.5]], "relaxed_in": "r²SCAN", "starting_structure": "a calculated one from the Alexandria database"}, "ground_state": {"method": "r²SCAN", "program": "dft", "energy_above_hull_meV_per_atom": 31}, "notes_on_the_results": {"notes": ["By their coarse meshes of k-points, the list's energies can be several meV off.", "The magnetic order is undecided, since the lowest states are too close to rank with confidence. One of them has a net moment of 1.9 μB per formula unit, and the values are for another. Spins are parallel out to 12.11 Å, and opposed in all of the Mn1–Mn1 pairs at 12.18 Å and in none at 12.48 Å. That leaves out the Mn atoms with smaller moments. The spins form (001) layers 3.0 to 12.2 Å apart, two up and two down.", "This is the lowest state found from 38 collinear starts. The list's distances and energies, per magnetic atom, are from rougher runs with fewer k-points, on the structure relaxed from parallel spins. With the full k-points, and relaxed only where that promised a gain, this state lies 2.1 meV per magnetic atom below the state that parallel spins led to. Relaxing this order promised next to no gain, so its structure is the one to which the parallel start relaxed. Some spins of a parallel start turned over by themselves, so there is no relaxed parallel state to compare with. The list leaves out further states, from +175 up. The atoms that count as magnetic here are half of the Mn."]}}